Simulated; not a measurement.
{"what": "The passage of one Hf atom through monolayer 1H-MoS₂ with two S vacancies, one in each face and as close as they can be.", "series": ["Metals through monolayer 1H-MoS₂ with two S vacancies, one in each face and as close as they can be (the metal changes)", "Hf through openings in monolayer 1H-MoS₂ (the opening changes)", "Hf through sheets with two chalcogen vacancies, one in each face and as close as they can be (the sheet changes)"], "method": "Plane-wave PAW DFT in our DFT code, with a smooth cutoff about 450 eV, Gaussian smearing of 0.01 eV, a dipole correction and a search for lower electronic states at each minimum and top. Structures, and every value that names no other method, are from r²SCAN+rVV10 on Γ alone, at its own lattice constant. The values of HSE06+rVV10, rev-vdW-DF2, RPBE are single points at those structures, and not their own minima or saddles. HSE06's rVV10 has our DFT code's own fitted damping. RPBE has no dispersion. Each value under energies includes the change that r²SCAN+rVV10 gave on a Γ-centred 3×3 k-mesh. The periodic cell is neutral, with one guest, and the sheet free-standing, with no substrate, metal film or field. Energies are static, with no zero-point or thermal terms, and with collinear spin and no spin–orbit coupling.", "search": "The learned potential PET-MAD-S 1.6 proposed the structures: it dropped the atom on up to ten spots of each face (or of one, where they're alike) and put it at 16 random places in the sheet, all within 2.4 Å of the defect's middle, and relaxed 11 ways through, of which 3 had their minima relaxed in DFT. The minima and tops given here were then relaxed in r²SCAN+rVV10, with every atom free and the cell fixed, the tops by a climbing elastic band. The atom was also dropped into the widest channel in r²SCAN+rVV10 itself. The path is the lowest over all those hops, which may be joined through copies by symmetry. Hops that looked far lower than the highest weren't climbed. No path was tried on which the atom stays behind in place of one of the sheet's, so a lower route may exist.", "lab_check": "The barriers are unchecked, as we found no measured one for a metal's passage through a known opening. Against related measurements, mostly on supported sheets or bulk crystals, r²SCAN+rVV10 missed two of our marks. Taking a top under the free atom's energy plus 0.3 eV as passable, it gave 4 of 5 reported outcomes (3 of them inferred with DFT's help), but not the only one that was blocked, Au at bilayer silica. For K on graphene it gave a binding 46% (0.46 eV) stronger, and a height just over 7% lower, than those on graphite, against marks of 25% and 7%. It met our marks on 6 bond lengths in graphene's holes (1.2% off on average; 4 are EXAFS fits of N-doped carbon powders) and on adatoms' sites and magnetism (5 of 6 right, but not Co's site).", "known_errors": "The search can miss a lower path or minimum. A second one, with other random starts and twice the effort, moved 5 of 58 random cases' barriers by over 0.1 eV: one down by 0.4 eV (53%), and four up by 8 to 14%. Another learned potential led DFT to a barrier over 0.1 eV lower in 2 of 27 (by 4 to 5%), and to such a deeper minimum in 1 of 28 (by 7% of its binding). Cells about twice as large moved 10 barriers by 0.05 eV on average (1.5% of their mean, but 45% of the smallest), and their binding energies by up to 7%, though the cases that depend most on the k-mesh weren't among them. In 4 cases VASP, on the same structures, differed by up to 0.02 eV in the barrier (at most 8%) and up to 0.13 eV in the binding energy (29% of that one).", "definitions": "A minimum counts if the guest has pulled none of the sheet's atoms from its place and lies within 3.2 Å of the defect's axis, or else only where no other was found. A landing is the lowest such one that an atom dropped from that side relaxed into, which can lie within the sheet, or at which the proposed paths stopped at over 2.1 Å from the middle on that side, if the way from there has the same top. A barrier is the path's top over that landing, so it leaves out the energy to get away again afterwards. The binding energy is the free atom's and the empty sheet's, less that of the deepest minimum that counts, which needn't lie on the path. A height is over the sheet's middle plane, as that lies about the atom. The solid metal is hcp Hf.", "empty_sheet": {"cell": "Mo27S52", "unstrained_lattice_constant_A": 3.172, "faces_are_alike": true, "widest_straight_channel_radius_to_the_nuclei_A": 1.73, "cell_moment_muB": {"r²SCAN+rVV10": 0.0, "HSE06+rVV10": 0.0, "rev-vdW-DF2": 0.0, "RPBE": 0.0}, "highest_filled_and_lowest_empty_level_from_the_upper_vacuum_eV": {"r²SCAN+rVV10": [-6.07, -4.88], "HSE06+rVV10": [-6.38, -4.7]}, "about": "This is the lowest form that was found from starts near the plain cut. One whose atoms have hopped to other sites could be lower.", "largest_move_as_the_opening_relaxed_A": 0.18}, "free_atom_moment_muB": {"r²SCAN+rVV10": 2.0, "HSE06+rVV10": 2.0, "rev-vdW-DF2": 2.0, "RPBE": 2.0}, "energies": {"barrier_from_above_eV": {"r²SCAN+rVV10": 3.93, "HSE06+rVV10": 3.58, "rev-vdW-DF2": 3.93, "RPBE": 4.17}, "binding_energy_eV": {"r²SCAN+rVV10": 6.41, "HSE06+rVV10": 6.78, "rev-vdW-DF2": 6.17, "RPBE": 5.28}, "top_over_the_free_atom_eV": {"r²SCAN+rVV10": -2.47, "HSE06+rVV10": -3.2, "rev-vdW-DF2": -2.24, "RPBE": -1.11}, "deepest_minimum_over_the_solid_metal_eV": {"r²SCAN+rVV10": 0.28}, "top_over_the_solid_metal_eV": {"r²SCAN+rVV10": 4.21}, "deepest_minimum_over_an_adatom_on_the_perfect_sheet_eV": {"r²SCAN+rVV10": -3.61, "HSE06+rVV10": -4.14, "rev-vdW-DF2": -3.56, "RPBE": -3.35}, "top_over_an_adatom_on_the_perfect_sheet_eV": {"r²SCAN+rVV10": 0.32, "HSE06+rVV10": -0.57, "rev-vdW-DF2": 0.38, "RPBE": 0.82}}, "agreement": {"barrier_from_above": "The 4 functionals span 0.59 eV (15% of r²SCAN+rVV10's value), and agree on the sign.", "binding_energy": "The 4 functionals span 1.50 eV (23% of r²SCAN+rVV10's value), and agree on the sign.", "top_over_the_free_atom": "The 4 functionals span 2.09 eV (85% of r²SCAN+rVV10's value), and agree on the sign."}, "rates": {"about": "log₁₀ of the passages a second of an atom at the upper landing, by Arrhenius's law with an assumed, and not calculated, attempt frequency of 10¹³ per second. It leaves out getting away on the far side, and the atom's leaving by easier ways.", "at_100_C": {"r²SCAN+rVV10": -40.1, "HSE06+rVV10": -35.4, "rev-vdW-DF2": -40.1, "RPBE": -43.3, "spread_in_decades": 8.0}, "at_400_C": {"r²SCAN+rVV10": -16.4, "HSE06+rVV10": -13.8, "rev-vdW-DF2": -16.4, "RPBE": -18.2, "spread_in_decades": 4.4}}, "landing_from_above": {"height_A": 1.91, "nearest_neighbours_A": {"Mo": [2.64, 2.65, 2.65]}, "guest_hirshfeld_moment_muB": 0.0, "guest_bader_charge_e": 1.33, "largest_move_of_a_sheet_atom_A": 0.18, "cell_moment_muB": {"r²SCAN+rVV10": 0.0, "HSE06+rVV10": 0.0, "rev-vdW-DF2": 0.0, "RPBE": 0.0}, "highest_filled_and_lowest_empty_level_from_the_upper_vacuum_eV": {"r²SCAN+rVV10": [-5.51, -4.31], "HSE06+rVV10": [-5.84, -4.1]}}, "top_of_the_path": {"height_A": -0.01, "nearest_neighbours_A": {"Mo": [2.42, 2.57, 2.83, 2.88], "S": [2.68, 2.68, 2.8, 2.81]}, "guest_hirshfeld_moment_muB": 0.0, "guest_bader_charge_e": 1.35, "sheet_bonds_made": ["Mo–S from 4.14 to 2.51 Å", "Mo–S from 4.14 to 2.51 Å"], "largest_move_of_a_sheet_atom_A": 1.72, "cell_moment_muB": {"r²SCAN+rVV10": 0.0, "HSE06+rVV10": 0.0, "rev-vdW-DF2": 0.0, "RPBE": 0.0}, "highest_filled_and_lowest_empty_level_from_the_upper_vacuum_eV": {"r²SCAN+rVV10": [-5.42, -4.84], "HSE06+rVV10": [-5.73, -4.78]}, "energy_of_bending_the_sheet_alone_eV": 5.39}, "path": {"about": "From above to below, in r²SCAN+rVV10, without the finer mesh. Energies count from the landing from above, and the images' include the smearing's entropy.", "steps": [{"minimum_eV": 0.0, "height_A": 1.91, "nearest_neighbours_A": {"Mo": [2.64, 2.65, 2.65]}}, {"hop": "climbed", "top_eV": 3.88, "images_height_A": [1.91, 1.78, 1.5, 0.75, -0.01, -0.71, -1.5, -1.75, -1.91], "images_eV": [0.0, 0.85, 2.49, 3.81, 3.88, 3.82, 2.5, 1.09, 0.0], "images_cell_moment_muB": [0, 0, 0, 0, 0, 0, 0, 0, 0]}, {"minimum_eV": 0.0, "height_A": -1.91, "nearest_neighbours_A": {"Mo": [2.64, 2.65, 2.65]}}], "crosses_this_far_from_the_axis_A": 1.1, "higher_paths_tops_eV": [4.18, 4.33]}, "structures": {"about": "Cartesian positions in Å, from r²SCAN+rVV10, of the guest and of 24 of the sheet's atoms about its way.", "cell": [[14.276, 8.242, 0.0], [-14.276, 8.242, 0.0], [0.0, 0.0, 17.0]], "empty": ["Mo 3.12 -1.80 0.00", "Mo 1.43 0.82 0.00", "S 3.05 0.02 1.55", "S 3.05 0.02 -1.55", "Mo 4.71 0.92 0.00", "Mo -1.43 0.82 0.00", "Mo -3.15 3.62 0.00", "S -1.54 2.63 1.55", "S -1.54 2.63 -1.55", "Mo 0.00 3.60 0.00", "S 1.54 2.63 1.55", "S 1.54 2.63 -1.55", "S 0.00 5.46 1.55", "S 0.00 5.46 -1.55", "Mo 3.15 3.62 0.00", "Mo -3.12 -1.80 0.00", "S -1.51 -2.65 1.55", "S -1.51 -2.65 -1.55", "Mo 0.00 -1.65 0.00", "S 1.51 -2.65 1.55", "S 1.51 -2.65 -1.55", "Mo -4.71 0.92 0.00", "S -3.05 0.02 1.55", "S -3.05 0.02 -1.55"], "landing_from_above": ["Hf -0.01 0.02 1.85", "Mo 3.15 -1.82 -0.03", "Mo 1.54 0.89 -0.11", "S 3.04 0.01 1.54", "S 3.16 -0.04 -1.61", "Mo 4.72 0.91 0.00", "Mo -1.54 0.89 -0.12", "Mo -3.15 3.64 0.00", "S -1.52 2.62 1.54", "S -1.55 2.75 -1.61", "Mo 0.00 3.63 -0.03", "S 1.52 2.62 1.54", "S 1.55 2.75 -1.61", "S 0.00 5.46 1.55", "S 0.00 5.50 -1.55", "Mo 3.15 3.64 0.00", "Mo -3.15 -1.82 -0.03", "S -1.51 -2.63 1.54", "S -1.61 -2.71 -1.61", "Mo 0.00 -1.77 -0.11", "S 1.51 -2.63 1.54", "S 1.61 -2.71 -1.61", "Mo -4.72 0.91 0.00", "S -3.04 0.01 1.53", "S -3.16 -0.04 -1.61"], "top_of_the_path": ["Hf -0.44 1.06 -0.01", "Mo 3.31 -1.92 0.00", "Mo 1.94 0.59 0.00", "S 3.37 -0.17 1.65", "S 3.37 -0.17 -1.65", "Mo 4.86 0.82 0.00", "Mo -2.94 1.65 0.00", "Mo -3.13 4.09 0.00", "S -1.58 2.90 1.58", "S -1.58 2.90 -1.58", "Mo 0.02 3.85 0.00", "S 1.46 2.46 1.52", "S 1.46 2.46 -1.52", "S 0.01 5.59 1.60", "S 0.01 5.59 -1.60", "Mo 3.09 3.52 0.00", "Mo -3.11 -1.82 0.00", "S -1.43 -2.59 1.53", "S -1.43 -2.59 -1.53", "Mo 0.26 -1.74 0.00", "S 1.68 -2.71 1.59", "S 1.68 -2.71 -1.58", "Mo -5.13 0.62 0.00", "S -3.35 -0.05 1.60", "S -3.35 -0.05 -1.61"]}, "run_times": ["relaxation with r²SCAN+rVV10 in our DFT code (3 atoms): 6 s on 8 vCPUs (AMD EPYC).", "starting structures, relaxed by the learned potential PET-MAD-S 1.6 (79 atoms): 47 s on 4 vCPUs (AMD EPYC).", "r²SCAN+rVV10 relaxations in our DFT code, with searches for lower electronic states, 21 runs (79 to 80 atoms): 88 to 1,099 s each on 16 vCPUs (AMD EPYC, Intel Xeon).", "a search for resting places and paths, by the learned potential PET-MAD-S 1.6 (80 atoms): 1,373 s on 8 vCPUs (AMD EPYC).", "r²SCAN+rVV10 climbing elastic band in our DFT code, with a search for lower electronic states at its top, 4 runs (80 atoms): 745 to 2,282 s each on 16 vCPUs (AMD EPYC).", "single points in our DFT code, with searches for lower electronic states, by r²SCAN+rVV10, rev-vdW-DF2, RPBE, 4 runs (1 to 80 atoms): 75 to 947 s each on 16 vCPUs (AMD EPYC).", "HSE06+rVV10 single point in our DFT code, started from r²SCAN+rVV10's, with searches for lower electronic states, 3 runs (1 to 80 atoms): 18 to 63 s each on one H200.", "single points in our DFT code, with searches for lower electronic states, by r²SCAN+rVV10 (79 atoms): 1,082 s on 16 vCPUs (Intel Xeon).", "HSE06+rVV10 single point in our DFT code, started from r²SCAN+rVV10's, with searches for lower electronic states (79 atoms): 34 s on one H100.", "r²SCAN+rVV10 relaxation of the solid metal in our DFT code (2 atoms): 29 s on 8 vCPUs (AMD EPYC)."]}